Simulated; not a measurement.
{"formula": "Rb3LaU2Se6", "space_group": "C2/m", "property": "effective masses", "method": {"name": "r²SCAN+rVV10 without spin–orbit coupling or phonons, as the bare bands' conductivity masses, averaged over each edge's carriers at 300 K", "program": "The DFT code and BoltzTraP2 26.3.1", "known_error": "We have no test on magnets or on f bands, whose masses depend strongly on the functional."}, "notes": ["A carrier's mass is the harmonic mean over directions.", "The distance to the next band is the least at one k-point, among the states within 0.1 eV of the edge.", "A density-of-states mass is that of one band with both spins which would hold as many carriers.", "The moments are held in their order, which a real crystal may have lost at 300 K. Another order, even of nearly the same energy, can halve or double a heavy mass.", "In reality an actinide's 5f bands are much changed by spin–orbit coupling and by correlation, which are left out, so the figures for any edge that is made of them are only a rough guide.", "Coordinates of k are in the reciprocal axes of the conventional cell.", "The remaining notes are on the crystal's structure and ground state.", "A partly filled 5f shell has several states in r²SCAN, and a calculation can end in one that is up to 0.1 eV per atom above the lowest, with another gap and another ranking of the magnetic orders.", "The ground state's moments on uranium are the spins alone, without the orbital moments that spin–orbit coupling brings. The real moments on uranium, and their order, may be quite different, or they may vanish.", "r²SCAN puts the filled 5f levels of uranium too high and the empty ones too low, so the real gap may be much wider than r²SCAN's.", "The ground state's two gaps alone don't show whether spin–orbit coupling has inverted the bands.", "With spin–orbit coupling a gap in r²SCAN+rVV10 is usually too narrow, unless the bands are inverted, so it needn't be nearer the real one than the gap without.", "r²SCAN+rVV10 can choose the wrong magnetic order, or give one to a crystal that really has none."], "caution": "Some of these results are doubtful; see the notes after them.", "structure": {"cell": {"a": 7.562, "b": 13.094, "c": 8.3, "beta": 107.68}, "sites": [["Rb", "2a", 0, 0, 0], ["Rb", "4g", 0, 0.3348, 0], ["La", "2d", 0, 0.5, 0.5], ["U", "4h", 0, 0.1667, 0.5], ["Se", "4i", 0.2291, 0, 0.7032], ["Se", "8j", 0.2373, 0.3306, 0.7037]], "relaxed_in": "r²SCAN+rVV10", "starting_structure": "a calculated one from the Alexandria database"}, "values": {"electron_mass_mₑ": 0.41, "electron_masses_by_direction_mₑ": {"along b": 0.33, "along a": 0.34, "normal to the ab plane": 0.71}, "electron_density_of_states_mass_mₑ": 0.7, "effective_density_of_conduction_states_at_300_K_per_cm3": 1.5e+19, "conduction_bottom_at": "zone-boundary point k = (0, 1, 0)", "distance_to_the_next_conduction_band_of_its_spin_eV": 0.3, "distance_to_the_conduction_bottom_of_the_other_spin_eV": 0.29, "hole_mass_mₑ": 2.9, "hole_masses_by_direction_mₑ": {"along b": 2.0, "along a": 2.0, "normal to the ab plane": 47}, "hole_density_of_states_mass_mₑ": 5.6, "effective_density_of_valence_states_at_300_K_per_cm3": 3.3e+20, "valence_top_at": "zone-boundary point k = (0, 1, 0)", "distance_to_the_next_valence_band_of_its_spin_eV": 0.0, "distance_to_the_valence_top_of_the_other_spin_eV": 2.24}, "ground_state": {"method": "r²SCAN+rVV10", "program": "dft", "energy_above_hull_meV_per_atom": 0, "magnetic_order": "ferromagnetic", "kind_of_order_is_decided_in_this_method": false}, "notes_on_the_results": {"notes": ["Spin–orbit coupling, which is left out, takes much of r²SCAN+rVV10's gap, so the real masses may be far from these, and even several times lighter.", "The gap of these bands, 0.26 eV, is well under HSE06's, 1.05, so their edges may be other states than the real ones, or have other shapes.", "A check of the slopes at some points suggests that the interpolation makes the holes about 9% too heavy.", "The remaining notes are on the crystal's structure and ground state.", "The magnetic order is undecided, since an order that lay near or below parallel spins in rougher runs has no final run on this structure."]}, "run_times": {"this_property": ["r²SCAN+rVV10 single point with band energies, 5 runs (12 atoms, 100 k-points, spin-polarised): from 45 s (bands at 264 k-points) to 2.4 min (bands at 320 k-points) on 16 vCPUs, summing to 7.5 min.", "BoltzTraP2, band interpolation and Boltzmann transport (12 atoms, 11 bands, 618 irreducible k-points): 9 s on 4 vCPUs (Intel Xeon).", "Together these used 2.0 vCPU-hours."]}}